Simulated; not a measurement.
{"formula": "PtSeS", "space_group": "C2/m", "property": "band gap under pressure", "method": {"name": "r²SCAN+rVV10, from cells of slightly less and more volume with the shape and atoms relaxed, at 0 K", "program": "dft", "known_error": "In our tests of r²SCAN on nine mostly stiff crystals without moments, the gap's dE/d ln V was on average 1.0 eV from the measured one and its dE/dP 7 meV per GPa, though a soft crystal's error per GPa can be many times that."}, "notes": ["Its molecules, chains or layers are only weakly bound to one another, so the modulus, and any slope per GPa, is rough.", "The slopes leave out spin–orbit coupling, which can change them."], "caution": "The crystal's structure or ground state is in some doubt; see the notes after the results.", "values": {"gap_slope_with_pressure_meV_per_GPa": -208, "gap_slope_with_log_volume_eV": 6.56, "least_direct_gap_slope_with_log_volume_eV": 2.91, "hydrostatic_bulk_modulus_GPa": 31.5}, "structure": {"cell": {"a": 11.55, "b": 3.601, "c": 6.246, "beta": 99.29}, "sites": [["Pt", "2a", 0, 0, 0], ["Pt", "2d", 0, 0.5, 0.5], ["Se", "4i", 0.1222, 0, 0.3709], ["S", "4i", 0.3965, 0, 0.1375]], "relaxed_in": "r²SCAN+rVV10", "starting_structure": "a calculated one from the Alexandria database"}, "ground_state": {"method": "r²SCAN+rVV10", "program": "dft", "energy_above_hull_meV_per_atom": 15, "band_gap_eV": 0.81, "band_gap_with_spin_orbit_eV": 0.81, "magnetic_order": "none"}, "notes_on_the_results": {"notes": ["With 2% less and more volume (steps of 0.02 in ln V), and the shape and atoms relaxed, the pressure changes by +0.71 and −0.55 GPa, which is a bulk modulus of 31.5 GPa. Each 1% of volume changes a by 0.81%, b by 0.09% and c by 0.08%, and the angles too.", "The r²SCAN+rVV10 gap changes by −134 meV when squeezed and by +128 meV when stretched, so dE/d ln V is 6.56 eV and dE/dP is −208.2 meV per GPa.", "The least direct gap changes by −59 meV when squeezed and by +58 meV when stretched, so its dE/d ln V is 2.91 eV and its dE/dP is −92.4 meV per GPa.", "The remaining notes are on the crystal's structure and ground state.", "At its size, the gap in r²SCAN+rVV10 is typically 20 to 40% too narrow, by our tests, and can be under half the real one."]}, "run_times": {"this_property": ["r²SCAN+rVV10 relaxation in a fixed cell, 9 runs (6 atoms, 300 k-points): from 6 s (1 step) to 13 s (4 steps) on 16 vCPUs (AMD EPYC), summing to 85 s.", "r²SCAN+rVV10 single point with band energies, 3 runs (6 atoms): from 10 s (80 k-points, bands at 47 k-points) to 14 s (200 k-points, bands at 82 k-points) on 4 vCPUs (AMD EPYC), summing to 37 s.", "Together these used 25 vCPU-minutes."]}}